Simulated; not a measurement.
{"subject": "A step of wet etching: the Si–H bond of Si–H at a corner of a ten-atom cage cut from silicon and capped with H, as on a (111) face, attacked in water by F⁻ with NH₄⁺, with 3 further water molecules", "context": "The cluster is a free molecule that stands for one site of silicon, with no lattice to hold it. The etchant is met in ammonium fluoride. Clusters and etchants are crossed systematically, so this needn't be a workable etch, and one step's rate isn't a film's etch rate.", "cluster_smiles": "[SiH2]1[SiH]2[SiH2][SiH]3[SiH2][SiH]1[SiH2][Si:1]([H:2])([SiH2]2)[SiH2]3", "etchant_smiles": "[F-:3].[NH4+]", "numbered_atoms": "1 is the centre, 2 leaves it, and 3 or an atom like it attacks. Protons on N, O, S and halogens are free to move, so the names are of the starting forms.", "total_charge": 0, "method": {"search": "A learned potential (OrbMol-v2), with a correction for the solvent that we fitted to DFT, searched at random for the complexes, intermediates and saddles, with protons passing directly or by way of the other molecules. It kept only paths on which the named etchant breaks the named bond, though a water may bind the centre too, and which leave the cluster's other bonds whole. So an attack by another of the molecules, on another bond or on a capping group may be faster. Most of that search ran on a quicker network that we taught to copy the potential, which then refined the lowest. All structures are closed shells, so no path by way of radicals, or of the solid's own electrons and holes, was searched.", "structures_and_vibrations": "B3LYP-D4 in PySCF, in a C-PCM continuum of water with SMD's radii (but at least 2 Å for metals), then converged the lowest candidates, followed each saddle downhill to both its ends by relaxations in short steps, and gave the vibrations, by differences of its forces. Its basis is def2-SVP on H to F, and def2-TZVP on heavier atoms without the main groups' f functions, with diffuse functions on N, chalcogens and halogens. Every structure, vibration and energy here is from DFT or beyond. ", "energies": "Final energies are single points by PySCF, in the def2-TZVPD basis with density fitting, in SMD's continuum of water at 25 °C, with SMD18's radii for Br and I and at least 2 Å for each metal. Elements past Kr have def2's scalar-relativistic core potentials, and there is no other relativity, no spin–orbit coupling and no counterpoise correction. The second continuum is C-PCM, with 1.2 times the van der Waals radii (1.32 Å for H, and at least 2.4 Å for metals) and no surface tensions. The values in a vacuum are on the same structures. There most ions with two or more negative charges don't bind their last electrons, which only the basis holds in. CCSD(T) is a composite estimate of its basis limit in a vacuum, with ωB97M-V's solvation energy added: Hartree–Fock in quadruple zeta, MP2's correlation extrapolated from triple and quadruple zeta (both by PySCF), and Psi4's DLPNO-CCSD(T) less its local MP2 in triple zeta, with its normal cut-offs, but for a tight one on pairs and looser ones on triples. The bases are jun-cc-pV(n+d)Z for H, B to F and Al to Cl, cc-pwCVnZ for the d block, and aug-cc-pwCVnZ less its highest diffuse shell for the heavier p block, with core potentials from Cu on. The d block's outer cores and the heavier p block's d shells are correlated, and other cores are frozen. On 14 small reactions of ours, the local approximation was 0.014 eV (0.6% of their mean size) from canonical CCSD(T) on average, and at most 0.04 eV (3%), and bound every complex a little too weakly.", "charges_and_bond_orders": "Charges, Wiberg's bond orders (both in intrinsic atomic orbitals) and frontier levels are ωB97M-V's in SMD. Atoms are numbered by their lines in that point's own structure, and angles are in degrees.", "free_energies": "A free energy adds to each method's energy the zero-point and thermal terms of a rigid rotor and harmonic oscillator, with Grimme's free-rotor entropy for soft modes, at 1 mol/L. Each state is the lowest arrangement that was found for it, with no symmetry number or entropy of conformers, so values are for one bond. Changes of conformer and of hydrogen bonds, the moves of protons away from an intermediate's centre or within the reactants' and products' complexes, and a metal's uptake of water are all taken to be fast.", "barriers_and_rates": "The barrier is the largest rise in free energy along the path, from the separate reactants, their complex, or any intermediate that is reached before that rise's top. B3LYP-D4, with estimated thermal terms, judges which minima off the path are so reached. But where such a minimum seemed deep enough to raise the barrier, and its way in lay within about 30 kJ/mol of that top, ωB97M-V at 25 °C settles it for all methods. Every method's barrier is along the path that is lowest by ωB97M-V, which needn't be its own lowest. Rates are Eyring's, with no tunnelling or recrossing. The continuum is that of pure water at 25 °C at every temperature, which is a rough stand-in for a hot or concentrated bath, and its own entropy is counted in the energy. Bringing molecules together costs a gas's entropy here, so a barrier from the separate reactants probably grows too fast with temperature, by roughly 15 kJ/mol in 100 K, and these rates give no reliable activation energy."}, "known_errors": "These calculations missed their check against measurements, in every method. On 31 measured rates of molecules in water, ωB97M-V's barriers are 13 kJ/mol (17%) off on average, which is over a hundredfold in rate. It orders 49 of 53 clearly different pairs of molecules' rates rightly, but its differences are about as far off as the measured ones are large. Against 19 etch rates of Si, Ge and their compounds, each taken as one site's barrier, it's 27 kJ/mol (30%) off, and orders only 16 of 21 clear pairs rightly, so it doesn't predict selectivities. Its 22 activation energies are 30 kJ/mol (51%) too low on average. No molecule tested an oxidation, fluoride's attack on Si, or any bond of Si or Ge but Si–O, and nothing tested HfO₂, ZrO₂, a low-k film or any III–V compound but AlN. For Si–Si and Si–H bonds, ωB97M-V's barriers are 4 kJ/mol (5%) off on average against five etch rates of silicon, in baths with no oxidant. In our own tests, three new searches in place of the one, with an earlier and less thorough way of following them up, moved 102 barriers by 4 kJ/mol (6%) on average, 13 of them by over 10, and by at most 26. Converging and vibrating the structures again in a triple-zeta basis on every atom moved 21 smaller cases' barriers by 1.2 kJ/mol (1.4%) on average, and by at most 4. The forces leave out the grid's response. Adding it, on a finer grid, moved 34 structures' free energies by 0.3 kJ/mol on average (0.4% of a typical barrier), and by at most 3.", "separate_reactants": {"about": "The zero of every level is the cluster alone at 1 mol/L, and the etchant together with its waters at 1 mol/L, each in the continuum. That leaves out the coming together of F⁻ and NH₄⁺ from a dilute bath, whose free energy is −6 kJ/mol by ωB97M-V at 1 mol/L, from three waters round each. The etchant's waters are arranged as in a further search, for forms with fewer hydrogen bonds, whose softer vibrations lower the free energy. ", "cluster": {"centre": "Si8", "centre's_charge": 0.03, "centre's_neighbours": [{"atoms": "Si8–H22", "group": "H, which leaves", "length_ang": 1.492, "bond_order": 0.96, "charge": -0.08}, {"atoms": "Si8–Si7", "group": "SiH₂(Si)", "length_ang": 2.347, "bond_order": 0.99, "charge": 0.24, "angle_from_the_leaving_atom": 110}, {"atoms": "Si8–Si9", "group": "SiH₂(Si)", "length_ang": 2.347, "bond_order": 0.99, "charge": 0.24, "angle_from_the_leaving_atom": 110}, {"atoms": "Si8–Si10", "group": "SiH₂(Si)", "length_ang": 2.347, "bond_order": 0.99, "charge": 0.24, "angle_from_the_leaving_atom": 110}], "highest_filled_eV": -9.508, "lowest_empty_eV": 0.382}, "etchant_with_its_waters": {"molecules": "F⁻ + NH₄⁺ + 3 H₂O", "highest_filled_eV": -11.274, "imaginary_modes_counted_as_real_per_cm": ["50i", "33i", "23i", "15i"]}}, "mechanism": "associative: the centre takes a new group, and the bond breaks afterwards", "lowest_path_found": [{"point": "the reactants' complex", "molecules": "Si₁₀H₁₆ + F⁻ + NH₄⁺ + 3 H₂O", "free_energy_at_25_C_kJ_per_mol": {"ωB97M-V": 41.3, "PBE0-D3(BJ)": 36.0, "r²SCAN-D4": 40.6, "LC-ωPBE-D3(BJ)": 39.3, "ωB97M-V in C-PCM": 46.3}, "energy_without_thermal_terms_by_ωB97M-V_kJ_per_mol": -30.6, "centre": "Si8", "centre's_charge": 0.03, "centre's_neighbours": [{"atoms": "Si8–H9", "group": "H, which leaves", "length_ang": 1.491, "bond_order": 0.96, "charge": -0.08}, {"atoms": "Si8–Si7", "group": "SiH₂(Si)", "length_ang": 2.346, "bond_order": 0.99, "charge": 0.24, "angle_from_the_leaving_atom": 110}, {"atoms": "Si8–Si10", "group": "SiH₂(Si)", "length_ang": 2.347, "bond_order": 0.99, "charge": 0.24, "angle_from_the_leaving_atom": 110}, {"atoms": "Si8–Si11", "group": "SiH₂(Si)", "length_ang": 2.347, "bond_order": 0.99, "charge": 0.24, "angle_from_the_leaving_atom": 110}]}, {"point": "held point 1", "what": "No clearly lower saddle was found for this part, in which Si8–F12 forms. So B3LYP-D4 held that bond at a series of lengths, and relaxed each structure from its neighbour, starting from an arrangement that the learned potential had searched for. All of that scan lies under a minimum with the bond whole, in another arrangement, so this is that minimum, with the bond held. Any barrier between the two arrangements isn't counted.", "scan's_lengths_ang": [1.9, 1.92, 2.07, 2.23, 2.39], "scan's_B3LYP-D4_energies_above_a_minimum_with_the_bond_whole_kJ_per_mol": [-2.7, -3.2, -8.8, -14.0, -19.1], "free_energy_at_25_C_kJ_per_mol": {"ωB97M-V": 66.5, "PBE0-D3(BJ)": 70.7, "r²SCAN-D4": 69.9, "LC-ωPBE-D3(BJ)": 81.9, "ωB97M-V in C-PCM": 62.0}, "energy_without_thermal_terms_by_ωB97M-V_kJ_per_mol": -9.8, "note": "By ωB97M-V, with the thermal terms, it lies under a neighbouring minimum, and so is no barrier from that side.", "centre": "Si8", "centre's_charge": 0.4, "centre's_neighbours": [{"atoms": "Si8–H9", "group": "H, which leaves", "length_ang": 1.493, "bond_order": 0.89, "charge": -0.15}, {"atoms": "Si8–Si7", "group": "SiH₂(Si)", "length_ang": 2.5, "bond_order": 0.76, "charge": 0.03, "angle_from_the_leaving_atom": 86}, {"atoms": "Si8–Si10", "group": "SiH₂(Si)", "length_ang": 2.346, "bond_order": 0.96, "charge": 0.21, "angle_from_the_leaving_atom": 118}, {"atoms": "Si8–Si11", "group": "SiH₂(Si)", "length_ang": 2.348, "bond_order": 0.96, "charge": 0.19, "angle_from_the_leaving_atom": 120}, {"atoms": "Si8–F12", "group": "F", "length_ang": 1.88, "bond_order": 0.28, "charge": -0.67, "hydrogen_bonds_accepted": 1, "angle_from_the_leaving_atom": 88}]}, {"point": "intermediate 1", "what": "an adduct", "molecules": "Si₁₀H₁₆F⁻ + NH₄⁺ + 3 H₂O", "free_energy_at_25_C_kJ_per_mol": {"ωB97M-V": 67.4, "PBE0-D3(BJ)": 71.6, "r²SCAN-D4": 70.8, "LC-ωPBE-D3(BJ)": 82.8, "ωB97M-V in C-PCM": 62.9}, "energy_without_thermal_terms_by_ωB97M-V_kJ_per_mol": -9.8, "centre": "Si8", "centre's_charge": 0.4, "centre's_neighbours": [{"atoms": "Si8–H9", "group": "H, which leaves", "length_ang": 1.493, "bond_order": 0.89, "charge": -0.15}, {"atoms": "Si8–Si7", "group": "SiH₂(Si)", "length_ang": 2.5, "bond_order": 0.76, "charge": 0.03, "angle_from_the_leaving_atom": 86}, {"atoms": "Si8–Si10", "group": "SiH₂(Si)", "length_ang": 2.346, "bond_order": 0.96, "charge": 0.21, "angle_from_the_leaving_atom": 118}, {"atoms": "Si8–Si11", "group": "SiH₂(Si)", "length_ang": 2.348, "bond_order": 0.96, "charge": 0.19, "angle_from_the_leaving_atom": 120}, {"atoms": "Si8–F12", "group": "F", "length_ang": 1.88, "bond_order": 0.28, "charge": -0.67, "hydrogen_bonds_accepted": 1, "angle_from_the_leaving_atom": 88}]}, {"point": "saddle 1", "what": "Between the two ends of its descents, Si8–H9 breaks and H35 moves from N13 to H9.", "unstable_mode_per_cm": "1164i", "that_mode_mostly_changes": ["H9–H35", "N13–H35"], "free_energy_at_25_C_kJ_per_mol": {"ωB97M-V": 146.1, "PBE0-D3(BJ)": 135.1, "r²SCAN-D4": 129.7, "LC-ωPBE-D3(BJ)": 153.8, "ωB97M-V in C-PCM": 143.0}, "energy_without_thermal_terms_by_ωB97M-V_kJ_per_mol": 92.2, "centre": "Si8", "centre's_charge": 0.58, "centre's_neighbours": [{"atoms": "Si8–H9", "group": "H₂, which leaves", "length_ang": 2.17, "bond_order": 0.16, "charge": -0.34}, {"atoms": "Si8–Si7", "group": "SiH₂(Si)", "length_ang": 2.346, "bond_order": 0.96, "charge": 0.2, "angle_from_the_leaving_atom": 82}, {"atoms": "Si8–Si10", "group": "SiH₂(Si)", "length_ang": 2.4, "bond_order": 0.87, "charge": 0.14, "angle_from_the_leaving_atom": 175}, {"atoms": "Si8–Si11", "group": "SiH₂(Si)", "length_ang": 2.348, "bond_order": 0.95, "charge": 0.21, "angle_from_the_leaving_atom": 81}, {"atoms": "Si8–F12", "group": "F", "length_ang": 1.661, "bond_order": 0.57, "charge": -0.6, "hydrogen_bonds_accepted": 0, "angle_from_the_leaving_atom": 78}], "other_changing_bonds": [{"atoms": "H9–H35", "length_ang": 1.054, "bond_order": 0.41}, {"atoms": "N13–H35", "length_ang": 1.278, "bond_order": 0.46}]}, {"point": "the products' complex", "molecules": "Si₁₀H₁₆OF⁻ + NH₄⁺ + H₂ + 2 H₂O", "free_energy_at_25_C_kJ_per_mol": {"ωB97M-V": 6.8, "PBE0-D3(BJ)": 18.9, "r²SCAN-D4": 8.7, "LC-ωPBE-D3(BJ)": 23.1, "ωB97M-V in C-PCM": -1.5}, "energy_without_thermal_terms_by_ωB97M-V_kJ_per_mol": -45.8, "centre": "Si8", "centre's_charge": 0.8, "centre's_neighbours": [{"atoms": "Si8–H9", "group": "H₂, which leaves", "length_ang": 5.562, "bond_order": 0, "charge": 0.01}, {"atoms": "Si8–Si7", "group": "SiH₂(Si)", "length_ang": 2.488, "bond_order": 0.76, "charge": 0.03}, {"atoms": "Si8–Si10", "group": "SiH₂(Si)", "length_ang": 2.361, "bond_order": 0.91, "charge": 0.15}, {"atoms": "Si8–Si11", "group": "SiH₂(Si)", "length_ang": 2.358, "bond_order": 0.92, "charge": 0.17}, {"atoms": "Si8–F12", "group": "F", "length_ang": 1.84, "bond_order": 0.35, "charge": -0.65, "hydrogen_bonds_accepted": 1}, {"atoms": "Si8–O16", "group": "OH", "length_ang": 1.72, "bond_order": 0.66, "charge": -0.87, "hydrogen_bonds_accepted": 1}]}], "barrier": {"at_25_C_kJ_per_mol": {"ωB97M-V": 146.1, "PBE0-D3(BJ)": 135.1, "r²SCAN-D4": 129.7, "LC-ωPBE-D3(BJ)": 153.8, "ωB97M-V in C-PCM": 143.0}, "range_over_the_methods_kJ_per_mol": 24.1, "that_range_as_percent_of_ωB97M-V's_barrier": 16, "by_ωB97M-V_it_runs": "from the separate reactants to saddle 1", "its_parts_by_ωB97M-V_kJ_per_mol": {"energy_in_a_vacuum": -14.4, "the_continuum": 106.6, "zero_point_energy": -8.2, "thermal_enthalpy": -1.8, "minus_T_times_entropy": 63.9}, "the_same_rise_by_the_structures'_B3LYP-D4_kJ_per_mol": 162.9}, "rates": [{"celsius": 25, "barrier_by_ωB97M-V_kJ_per_mol": 146.1, "log10_of_the_rate_per_second_with_1_mol_per_L_of_etchant_with_its_parts_together": {"ωB97M-V": -12.8, "PBE0-D3(BJ)": -10.9, "r²SCAN-D4": -9.9, "LC-ωPBE-D3(BJ)": -14.2, "ωB97M-V in C-PCM": -12.3}}, {"celsius": 80, "barrier_by_ωB97M-V_kJ_per_mol": 157.3, "log10_of_the_rate_per_second_with_1_mol_per_L_of_etchant_with_its_parts_together": {"ωB97M-V": -10.4, "PBE0-D3(BJ)": -8.8, "r²SCAN-D4": -8.0, "LC-ωPBE-D3(BJ)": -11.5, "ωB97M-V in C-PCM": -9.9}}], "another_path": {"mechanism": "associative: the centre takes a new group, and the bond breaks afterwards", "points": ["the reactants' complex", "held point 1", "intermediate 1", {"point": "saddle 2", "what": "Between the two ends of its descents, Si8–H9 breaks.", "unstable_mode_per_cm": "75i", "that_mode_mostly_changes": ["Si8–H9"], "free_energy_at_25_C_kJ_per_mol": {"ωB97M-V": 147.0, "PBE0-D3(BJ)": 139.8, "r²SCAN-D4": 136.9, "LC-ωPBE-D3(BJ)": 154.0, "ωB97M-V in C-PCM": 149.1}, "energy_without_thermal_terms_by_ωB97M-V_kJ_per_mol": 89.2, "centre": "Si8", "centre's_charge": 0.57, "centre's_neighbours": [{"atoms": "Si8–H9", "group": "H, which leaves", "length_ang": 2.716, "bond_order": 0.07, "charge": -0.44}, {"atoms": "Si8–Si7", "group": "SiH₂(Si)", "length_ang": 2.347, "bond_order": 0.96, "charge": 0.21, "angle_from_the_leaving_atom": 80}, {"atoms": "Si8–Si10", "group": "SiH₂(Si)", "length_ang": 2.348, "bond_order": 0.96, "charge": 0.21, "angle_from_the_leaving_atom": 78}, {"atoms": "Si8–Si11", "group": "SiH₂(Si)", "length_ang": 2.373, "bond_order": 0.92, "charge": 0.18, "angle_from_the_leaving_atom": 172}, {"atoms": "Si8–F12", "group": "F", "length_ang": 1.653, "bond_order": 0.58, "charge": -0.59, "hydrogen_bonds_accepted": 0, "angle_from_the_leaving_atom": 71}]}, {"point": "intermediate 2", "what": "an intermediate with the bond broken and a new group on the centre", "molecules": "Si₁₀H₁₅F + NH₄⁺ + H⁻ + 3 H₂O", "free_energy_at_25_C_kJ_per_mol": {"ωB97M-V": 142.3, "PBE0-D3(BJ)": 136.8, "r²SCAN-D4": 135.0, "LC-ωPBE-D3(BJ)": 150.9, "ωB97M-V in C-PCM": 143.9}, "energy_without_thermal_terms_by_ωB97M-V_kJ_per_mol": 81.9, "centre": "Si8", "centre's_charge": 0.56, "centre's_neighbours": [{"atoms": "Si8–H9", "group": "H, which leaves", "length_ang": 4.614, "bond_order": 0, "charge": -0.55}, {"atoms": "Si8–Si7", "group": "SiH₂(Si)", "length_ang": 2.349, "bond_order": 0.96, "charge": 0.21, "angle_from_the_leaving_atom": 171}, {"atoms": "Si8–Si10", "group": "SiH₂(Si)", "length_ang": 2.349, "bond_order": 0.97, "charge": 0.2, "angle_from_the_leaving_atom": 65}, {"atoms": "Si8–Si11", "group": "SiH₂(Si)", "length_ang": 2.349, "bond_order": 0.96, "charge": 0.21, "angle_from_the_leaving_atom": 79}, {"atoms": "Si8–F12", "group": "F", "length_ang": 1.664, "bond_order": 0.58, "charge": -0.57, "hydrogen_bonds_accepted": 1, "angle_from_the_leaving_atom": 68}]}, {"point": "saddle 3", "what": "Between the two ends of its descents, H33 moves from N13 to H9.", "unstable_mode_per_cm": "1186i", "that_mode_mostly_changes": ["H9–H33", "N13–H33"], "free_energy_at_25_C_kJ_per_mol": {"ωB97M-V": 136.7, "PBE0-D3(BJ)": 129.5, "r²SCAN-D4": 124.2, "LC-ωPBE-D3(BJ)": 145.1, "ωB97M-V in C-PCM": 137.0}, "energy_without_thermal_terms_by_ωB97M-V_kJ_per_mol": 92.0, "note": "By ωB97M-V, with the thermal terms, it lies under a neighbouring minimum, and so is no barrier from that side.", "centre": "Si8", "centre's_charge": 0.56, "centre's_neighbours": [{"atoms": "Si8–H9", "group": "H, which leaves", "length_ang": 4.14, "bond_order": 0, "charge": -0.42}, {"atoms": "Si8–Si7", "group": "SiH₂(Si)", "length_ang": 2.351, "bond_order": 0.96, "charge": 0.21, "angle_from_the_leaving_atom": 171}, {"atoms": "Si8–Si10", "group": "SiH₂(Si)", "length_ang": 2.351, "bond_order": 0.97, "charge": 0.2, "angle_from_the_leaving_atom": 69}, {"atoms": "Si8–Si11", "group": "SiH₂(Si)", "length_ang": 2.348, "bond_order": 0.96, "charge": 0.21, "angle_from_the_leaving_atom": 78}, {"atoms": "Si8–F12", "group": "F", "length_ang": 1.661, "bond_order": 0.58, "charge": -0.58, "hydrogen_bonds_accepted": 1, "angle_from_the_leaving_atom": 66}], "other_changing_bonds": [{"atoms": "H9–H33", "length_ang": 1.1, "bond_order": 0.42}, {"atoms": "N13–H33", "length_ang": 1.247, "bond_order": 0.48}]}, "the products' complex"], "barrier_at_25_C_kJ_per_mol": {"ωB97M-V": 147.0, "PBE0-D3(BJ)": 139.8, "r²SCAN-D4": 136.9, "LC-ωPBE-D3(BJ)": 154.0, "ωB97M-V in C-PCM": 149.1}}, "net_reaction": {"about": "That bond's reaction with the neutral reagent, between separate molecules in the continuum with no explicit water, each at 1 mol/L but for water, which is pure. Against eight measured equilibria, ωB97M-V's net reactions are 28 kJ/mol (109%) too favourable for the four in which HF replaces a borate's OH, and 6 (47%) off on average for the rest. Against the NBS tables (Wagman et al., J. Phys. Chem. Ref. Data 11, Suppl. 2, 1982), ωB97M-V in SMD hydrates a lone HF 14 kJ/mol (43%) too weakly, and a water 4 kJ/mol (16%) too strongly, which by itself makes the side with HF too high.", "smiles": "F + [SiH2]1[SiH]2[SiH2][SiH]3[SiH2][SiH]1[SiH2][SiH]([SiH2]2)[SiH2]3 >> F[Si]12[SiH2][SiH]3[SiH2][SiH]([SiH2][SiH]([SiH2]3)[SiH2]1)[SiH2]2 + [H][H]", "free_energy_at_25_C_kJ_per_mol": {"ωB97M-V": -69.2, "PBE0-D3(BJ)": -60.0, "r²SCAN-D4": -75.1, "LC-ωPBE-D3(BJ)": -63.1, "CCSD(T)": -64.7, "ωB97M-V in C-PCM": -73.7}, "energy_without_thermal_terms_by_ωB97M-V_kJ_per_mol": -64.9}, "other_saddles_or_held_points": {"about": "These are the structures' own B3LYP-D4 energies, with no thermal terms, above the reactants' complex. None is on the paths above.", "list": [{"between": ["the reactants' complex", "an adduct"], "is_a_saddle": true, "energy_kJ_per_mol": 81.2, "changing_bonds_ang": ["Si–O 2.08", "F–H 1.18", "O–H 1.09", "O–H 1.17", "O–H 1.37"]}, {"between": ["the reactants' complex", "the products' complex"], "is_a_saddle": true, "energy_kJ_per_mol": 133.9, "changing_bonds_ang": ["Si–H 1.91", "H–H 0.98", "N–H 1.38"]}, {"between": ["the reactants' complex", "intermediate 2"], "is_a_saddle": true, "energy_kJ_per_mol": 138.9, "changing_bonds_ang": ["Si–H 2.63"]}]}, "starts_in_the_search": 8519, "series": ["Si–H on cages cut from silicon, in which what changes is the site", "Si–H at a corner of a ten-atom cage cut from silicon and capped with H, as on a (111) face with each etchant"], "structures_ang": {"the separate cluster": ["Si 2.608 -0.470 -0.555", "Si 1.339 -1.629 1.045", "Si -0.480 -2.666 -0.016", "Si -1.821 -1.046 -1.058", "Si -0.543 0.114 -2.649", "Si 1.279 1.159 -1.601", "Si 0.479 2.664 0.014", "Si -0.793 1.516 1.619", "Si 0.545 -0.113 2.651", "Si -2.605 0.468 0.556", "H 3.126 -1.426 -1.574", "H 3.776 0.179 0.103", "H 2.189 -2.660 1.708", "H -1.287 -3.418 0.986", "H 0.016 -3.638 -1.030", "H -2.979 -1.706 -1.727", "H -0.052 -0.833 -3.688", "H -1.392 1.138 -3.322", "H 2.089 1.896 -2.615", "H -0.364 3.701 -0.643", "H 1.624 3.352 0.674", "H -1.299 2.478 2.642", "H -0.253 -0.840 3.678", "H 1.694 0.539 3.339", "H -3.433 -0.253 1.562", "H -3.466 1.494 -0.097"], "the reactants' complex": ["Si -0.104 0.042 -2.553", "Si -2.333 0.407 -1.915", "Si -2.794 2.700 -2.115", "Si -1.350 3.927 -0.729", "Si 0.883 3.497 -1.315", "Si 1.330 1.202 -1.102", "Si 0.977 0.555 1.126", "Si -1.250 0.979 1.732", "H -1.478 0.567 3.147", "Si -2.635 -0.275 0.311", "Si -1.707 3.269 1.495", "F 1.458 -3.841 2.167", "N 0.603 -3.373 -0.254", "O 3.126 -2.303 -1.055", "O 3.699 -2.660 1.607", "O -0.454 -2.613 3.460", "H 0.202 -1.415 -2.536", "H 0.103 0.533 -3.944", "H -3.246 -0.368 -2.806", "H -4.207 2.973 -1.728", "H -2.620 3.121 -3.533", "H -1.634 5.385 -0.874", "H 1.130 3.932 -2.719", "H 1.791 4.277 -0.429", "H 2.747 0.923 -1.482", "H 1.271 -0.891 1.289", "H 1.903 1.315 2.011", "H -2.280 -1.718 0.440", "H -4.063 -0.119 0.703", "H -0.825 4.051 2.405", "H -3.119 3.545 1.880", "H 1.408 -2.896 -0.712", "H -0.208 -2.747 -0.233", "H 0.357 -4.217 -0.779", "H 0.896 -3.621 0.743", "H 3.416 -2.343 -0.108", "H 3.268 -1.385 -1.328", "H 2.844 -3.097 1.886", "H 3.728 -1.825 2.098", "H 0.278 -3.077 2.971", "H -1.114 -2.415 2.781"], "held point 1": ["Si -1.306 -3.205 -2.977", "Si -2.496 -1.193 -2.774", "Si -3.798 -1.230 -0.824", "Si -2.446 -1.664 1.042", "Si -1.276 -3.670 0.719", "Si 0.131 -3.388 -1.134", "Si 1.304 -1.357 -0.916", "Si 0.092 0.810 -0.622", "H 1.440 1.452 -0.597", "Si -0.983 0.606 -2.697", "Si -0.879 0.058 1.379", "F -0.641 2.522 -0.364", "N 3.424 3.051 0.658", "O 3.177 0.698 2.186", "O 1.371 2.284 3.500", "O 0.813 3.903 1.334", "H -2.247 -4.360 -3.058", "H -0.536 -3.178 -4.254", "H -3.397 -1.024 -3.954", "H -4.493 0.079 -0.656", "H -4.855 -2.277 -0.936", "H -3.314 -1.779 2.254", "H -0.485 -3.968 1.949", "H -2.219 -4.808 0.519", "H 0.987 -4.605 -1.296", "H 2.248 -1.587 0.236", "H 2.226 -1.330 -2.104", "H -1.723 1.832 -3.123", "H 0.044 0.357 -3.754", "H -1.543 1.131 2.178", "H 0.181 -0.515 2.261", "H 2.500 3.502 0.847", "H 4.184 3.644 1.008", "H 3.437 2.123 1.146", "H 3.540 2.915 -0.352", "H 2.748 -0.027 1.704", "H 2.456 1.132 2.707", "H 1.076 2.886 2.776", "H 0.557 1.909 3.868", "H 0.496 4.813 1.431", "H 0.203 3.458 0.690"], "intermediate 1": ["Si -1.306 -3.205 -2.977", "Si -2.496 -1.193 -2.774", "Si -3.798 -1.230 -0.824", "Si -2.446 -1.664 1.042", "Si -1.276 -3.670 0.719", "Si 0.131 -3.388 -1.134", "Si 1.304 -1.357 -0.916", "Si 0.092 0.810 -0.622", "H 1.440 1.452 -0.597", "Si -0.983 0.606 -2.697", "Si -0.879 0.058 1.379", "F -0.641 2.522 -0.364", "N 3.424 3.051 0.658", "O 3.177 0.698 2.186", "O 1.371 2.284 3.500", "O 0.813 3.903 1.334", "H -2.247 -4.360 -3.058", "H -0.536 -3.178 -4.254", "H -3.397 -1.024 -3.954", "H -4.493 0.079 -0.656", "H -4.855 -2.277 -0.936", "H -3.314 -1.779 2.254", "H -0.485 -3.968 1.949", "H -2.219 -4.808 0.519", "H 0.987 -4.605 -1.296", "H 2.248 -1.587 0.236", "H 2.226 -1.330 -2.104", "H -1.723 1.832 -3.123", "H 0.044 0.357 -3.754", "H -1.543 1.131 2.178", "H 0.181 -0.515 2.261", "H 2.500 3.502 0.847", "H 4.184 3.644 1.008", "H 3.437 2.123 1.146", "H 3.540 2.915 -0.352", "H 2.748 -0.027 1.704", "H 2.456 1.132 2.707", "H 1.076 2.886 2.776", "H 0.557 1.909 3.868", "H 0.496 4.813 1.431", "H 0.203 3.458 0.690"], "saddle 1": ["Si -0.368 -2.919 -2.612", "Si -1.871 -1.290 -3.384", "Si -3.745 -1.406 -1.979", "Si -3.103 -0.779 0.188", "Si -1.468 -2.251 1.005", "Si 0.361 -2.325 -0.462", "Si 1.399 -0.227 -0.665", "Si -0.211 1.433 -1.057", "H 0.477 2.113 0.885", "Si -0.915 0.859 -3.279", "Si -2.265 1.416 0.080", "F 0.403 2.937 -1.402", "N 2.615 3.003 1.162", "O 4.250 0.976 2.574", "O 2.334 -0.876 3.291", "O 0.265 0.880 3.088", "H -1.036 -4.251 -2.592", "H 0.812 -3.017 -3.517", "H -2.278 -1.616 -4.783", "H -4.819 -0.488 -2.455", "H -4.298 -2.790 -1.977", "H -4.287 -0.801 1.097", "H -1.027 -1.819 2.360", "H -2.050 -3.616 1.132", "H 1.358 -3.319 0.032", "H 2.271 0.045 0.502", "H 2.280 -0.290 -1.870", "H -1.931 1.821 -3.804", "H 0.230 0.891 -4.239", "H -3.231 2.234 -0.711", "H -2.201 2.003 1.444", "H 2.572 3.891 1.669", "H 3.032 3.176 0.243", "H 3.214 2.340 1.685", "H 1.437 2.527 1.022", "H 3.602 0.283 2.854", "H 4.682 1.262 3.392", "H 1.537 -0.296 3.189", "H 2.252 -1.540 2.590", "H -0.606 0.455 3.074", "H 0.324 1.374 2.229"], "the products' complex": ["Si -0.951 -3.308 -0.843", "Si 0.209 -1.755 -2.161", "Si -1.280 -0.662 -3.606", "Si -3.015 0.339 -2.385", "Si -4.085 -1.284 -1.075", "Si -2.512 -2.126 0.443", "Si -1.448 -0.329 1.532", "Si -0.229 1.374 0.187", "H 2.202 -2.819 2.916", "Si 1.263 -0.200 -0.746", "Si -2.169 2.029 -0.983", "F 0.703 2.740 -0.619", "N 2.089 0.616 3.136", "O 4.241 1.148 1.441", "O 3.257 3.257 0.019", "O 0.172 2.099 1.694", "H 0.022 -4.027 0.029", "H -1.619 -4.332 -1.699", "H 1.246 -2.457 -2.976", "H -1.846 -1.635 -4.585", "H -0.549 0.375 -4.389", "H -3.993 0.942 -3.341", "H -4.646 -2.367 -1.934", "H -5.230 -0.653 -0.357", "H -3.191 -3.069 1.385", "H -2.533 0.297 2.361", "H -0.562 -0.983 2.553", "H 1.895 -0.984 0.358", "H 2.391 0.408 -1.514", "H -3.250 2.351 -0.001", "H -1.997 3.254 -1.820", "H 2.944 0.764 2.541", "H 3.745 3.442 -0.798", "H 2.271 0.919 4.097", "H 1.839 -0.379 3.137", "H 3.902 1.888 0.876", "H 4.396 0.413 0.829", "H 1.306 1.172 2.723", "H 2.331 3.081 -0.268", "H 0.630 2.949 1.595", "H 2.051 -2.488 2.247"], "saddle 2": ["Si 2.038 1.695 1.554", "Si 0.593 3.052 0.299", "Si 1.679 3.782 -1.648", "Si 2.283 1.913 -2.928", "Si 3.810 0.640 -1.684", "Si 2.755 -0.130 0.265", "Si 0.919 -1.472 -0.336", "Si -0.689 -0.125 -1.388", "H -2.162 -1.107 0.672", "Si -1.340 1.841 -0.282", "Si 0.369 0.627 -3.375", "F -1.955 -0.994 -2.000", "N -2.206 -3.564 0.922", "O -4.548 -0.525 0.398", "O -1.281 -0.727 2.924", "O -0.852 -3.378 3.449", "H 3.215 2.487 2.008", "H 1.328 1.199 2.768", "H 0.183 4.229 1.120", "H 2.892 4.570 -1.292", "H 0.768 4.668 -2.425", "H 2.909 2.351 -4.209", "H 4.287 -0.522 -2.485", "H 4.994 1.472 -1.330", "H 3.707 -0.959 1.061", "H 0.431 -2.212 0.853", "H 1.380 -2.477 -1.337", "H -2.174 1.637 0.927", "H -2.131 2.657 -1.249", "H 0.757 -0.545 -4.211", "H -0.586 1.446 -4.176", "H -1.742 -3.723 1.840", "H -2.220 -2.476 0.755", "H -1.682 -4.035 0.177", "H -3.163 -3.930 0.943", "H -3.573 -0.750 0.520", "H -4.582 0.440 0.478", "H -0.467 -0.209 2.829", "H -1.637 -0.833 1.981", "H -0.964 -2.396 3.362", "H -1.343 -3.619 4.249"], "intermediate 2": ["Si 2.984 -2.500 1.048", "Si 2.480 -0.313 0.364", "Si 2.026 1.024 2.239", "Si 0.208 0.137 3.430", "Si 0.724 -2.049 4.115", "Si 1.170 -3.390 2.241", "Si -0.716 -3.438 0.840", "Si -1.207 -1.237 0.182", "H -2.100 2.845 -1.773", "Si 0.582 -0.302 -1.020", "Si -1.703 0.078 2.064", "F -2.547 -1.283 -0.802", "N -0.280 3.026 -3.540", "O -2.928 0.750 -2.856", "O -0.655 3.735 0.092", "O -0.896 0.465 -4.655", "H 3.273 -3.349 -0.140", "H 4.196 -2.485 1.914", "H 3.629 0.260 -0.396", "H 1.709 2.409 1.791", "H 3.221 1.084 3.125", "H -0.077 0.985 4.623", "H -0.416 -2.620 4.885", "H 1.919 -2.025 5.004", "H 1.481 -4.782 2.677", "H -1.886 -4.010 1.560", "H -0.447 -4.272 -0.363", "H 0.256 1.097 -1.392", "H 0.820 -1.086 -2.263", "H -2.840 -0.531 2.808", "H -2.094 1.448 1.639", "H -0.438 3.806 -4.186", "H -0.332 2.120 -4.053", "H -1.047 3.010 -2.774", "H 0.643 3.129 -3.105", "H -2.924 0.062 -2.170", "H -2.624 1.588 -2.381", "H 0.016 3.051 0.239", "H -1.233 3.361 -0.638", "H -1.645 0.451 -4.003", "H -0.301 -0.247 -4.372"], "saddle 3": ["Si 3.637 -2.059 1.579", "Si 1.487 -2.578 0.795", "Si 1.380 -2.198 -1.519", "Si 1.881 0.047 -1.986", "Si 4.025 0.565 -1.185", "Si 4.115 0.195 1.131", "Si 2.524 1.552 2.203", "Si 0.389 1.016 1.376", "H -3.564 0.128 0.525", "Si -0.109 -1.228 1.871", "Si 0.294 1.424 -0.935", "F -0.709 2.003 2.138", "N -2.988 -1.113 -1.380", "O -3.420 1.241 -3.197", "O -3.668 2.352 -0.675", "O -3.294 0.864 2.952", "H 4.640 -2.927 0.901", "H 3.719 -2.314 3.044", "H 1.175 -4.007 1.084", "H 0.008 -2.511 -2.009", "H 2.341 -3.089 -2.225", "H 1.820 0.281 -3.458", "H 4.346 1.988 -1.483", "H 5.035 -0.291 -1.866", "H 5.470 0.541 1.649", "H 2.558 1.324 3.673", "H 2.810 2.989 1.942", "H -1.470 -1.586 1.399", "H -0.046 -1.431 3.344", "H 0.600 2.858 -1.193", "H -1.064 1.128 -1.454", "H -3.613 -1.915 -1.498", "H -3.282 -0.476 -0.349", "H -2.022 -1.452 -1.347", "H -3.097 -0.470 -2.180", "H -3.572 1.714 -2.342", "H -3.427 0.559 2.017", "H -4.520 2.760 -0.458", "H -3.650 1.507 -0.145", "H -4.279 1.251 -3.644", "H -2.459 1.357 2.905"]}, "run_times": ["search by a learned potential (OrbMol-v2) plus a model of solvation (41 atoms): 1,048 s on 32 vCPUs (Intel Xeon).", "convergence of saddles, with the descents to their ends, by B3LYP-D4 in C-PCM water, in PySCF, 10 runs (41 atoms): 261 to 4,880 s each on 32 vCPUs (AMD EPYC, Intel Xeon).", "relaxation of the lowest candidates by B3LYP-D4 in C-PCM water, in PySCF, 4 runs (41 atoms): 1,520 to 2,980 s each on 32 vCPUs (AMD EPYC, Intel Xeon).", "vibrations by B3LYP-D4 in C-PCM water, in PySCF, 20 runs (26 to 41 atoms): 543 to 3,092 s each on 32 vCPUs (AMD EPYC, Intel Xeon).", "def2-TZVPD single points in PySCF, in four functionals in SMD water, and in ωB97M-V also in C-PCM and a vacuum, 9 runs (41 atoms): 1,015 to 1,679 s each on 16 vCPUs (AMD EPYC, Intel Xeon).", "search by a learned potential (OrbMol-v2) plus a model of solvation, 5 runs (15 to 41 atoms): 37 to 743 s each on 16 vCPUs (AMD EPYC).", "relaxed scan of a bond by B3LYP-D4 in C-PCM water, in PySCF (41 atoms): 913 s on 32 vCPUs (AMD EPYC).", "relaxation of the lowest candidates by B3LYP-D4 in C-PCM water, in PySCF, 2 runs (26 atoms): 52 to 123 s each on 16 vCPUs (AMD EPYC).", "relaxation of the lowest candidates by B3LYP-D4 in C-PCM water, in PySCF, 7 runs (2 to 15 atoms): 12 to 224 s each on 4 vCPUs (AMD EPYC, Intel Xeon).", "vibrations by B3LYP-D4 in C-PCM water, in PySCF, 3 runs (2 to 15 atoms): 4 to 250 s each on 4 vCPUs (AMD EPYC).", "search by a learned potential (OrbMol-v2) plus a model of solvation, 2 runs (2 atoms): 11 to 13 s each on 4 vCPUs (AMD EPYC).", "def2-TZVPD single points in PySCF, in four functionals in SMD water, and in ωB97M-V also in C-PCM and a vacuum, 4 runs (2 to 26 atoms): 5 to 874 s each on 4 vCPUs (AMD EPYC).", "def2-TZVPD single points in PySCF, in four functionals in SMD water, and in ωB97M-V also in C-PCM and a vacuum (26 atoms): 487 s on 8 vCPUs (Intel Xeon)."]}